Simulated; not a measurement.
{"formula": "MgSc2HfS6", "space_group": "R3", "property": "Bader charges", "method": {"name": "r²SCAN, with Bader's analysis of the density", "program": "our DFT code", "known_error": "In our tests on over 100 crystals, our DFT code's and VASP's mean charges of an element differed by 0.01 e in the median, and by about 0.3 e at most, in perchlorates, where our DFT code's match a calculation with all the electrons."}, "notes": ["A Bader charge is not an oxidation state: in a salt it's usually smaller, and in an alloy it also counts how the atoms share the space.", "Our own script averages the atoms' charges, and gives any maximum of the density on a bond between two like atoms of a non-metal or metalloid to those atoms.", "The values leave out spin–orbit coupling.", "The remaining notes are on the crystal's structure and ground state.", "The gap in r²SCAN is typically 20 to 30% too narrow, by our tests."], "structure": {"cell": {"a": 6.434, "c": 17.585}, "sites": [["Mg", "3a", 0, 0, 0], ["Sc", "3a", 0, 0, 0.195], ["Sc", "3a", 0, 0, 0.6977], ["Hf", "3a", 0, 0, 0.5061], ["S", "9b", 0.009, 0.3179, 0.1008], ["S", "9b", 0.0296, 0.6725, 0.2673]], "relaxed_in": "r²SCAN", "starting_structure": "a calculated one from the Alexandria database"}, "values": {"mean_charges_e": {"Mg": 1.71, "Sc": 1.9, "Hf": 2.28, "S": -1.3}, "mean_basin_volumes_Å3": {"Mg": 5.8, "Sc": 10.2, "Hf": 12.3, "S": 28.6}}, "ground_state": {"method": "r²SCAN", "program": "our DFT code", "energy_above_hull_meV_per_atom": 51, "magnetic_order": "none"}, "repeats": [{"of": "Bader's analysis", "report": ["The program critic2 divided VASP's r²SCAN density of our DFT code's structure among the atoms by Bader's method.", "Bader charges, in e, as each element's mean: Mg +1.66, Sc +1.89, Hf +2.23 and S −1.28."]}], "run_times": {"this_property": ["Our DFT code, r²SCAN single point with Bader charges (10 atoms, 6×6×6 k-mesh): 27 s on 4 vCPUs (AMD EPYC)."]}}